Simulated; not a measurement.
{"formula": "Mo2Co3Rh3", "space_group": "Amm2", "property": "electric field gradients and quadrupole couplings", "method": {"name": "r²SCAN", "program": "dft", "known_error": "In our tests on 74 crystals, none a known magnet or with a U, 83 quadrupole couplings lay typically 10% from the measured ones, but small ones can be far off, and in four salts with nearly degenerate d orbitals Fe's Mössbauer splittings were mostly 1.6 to 3 times too large."}, "notes": ["The gradients are for atoms at rest. Vzz is the tensor's principal value of largest size. A coupling is the size of eQVzz/h, for the isotope's tabulated quadrupole moment Q (Stone, IAEA, INDC(NDS)-0833, 2021). A site's number counts its element's sites in the structure's order.", "The gradients are those of the magnetic state, whose order, uneven filling of the orbitals or slight distortion can give a site a gradient or an asymmetry that the structure's symmetry forbids. Where it makes a site's atoms differ, the largest is given. An NQR line leaves out the hyperfine field of that order, which would split it.", "The remaining notes are on the crystal's structure and ground state.", "r²SCAN puts the magnetic metals Cr, Fe and Co too low in energy beside many of their compounds, so one that has been made can seem unstable, most of all where that element is among its competing phases.", "r²SCAN can give a metal moments that are too large, or that the real one lacks, and can choose the wrong order."], "caution": "Some of these results are doubtful; see the notes after them.", "values": {"sites": {"Mo1": {"Vzz_1e21_V_per_m2": -2.09, "asymmetry": 0.03, "isotope": "95Mo", "quadrupole_coupling_size_MHz": 1.11, "highest_NQR_line_MHz": 0.333}, "Mo2": {"Vzz_1e21_V_per_m2": -3.15, "asymmetry": 0.96, "isotope": "95Mo", "quadrupole_coupling_size_MHz": 1.68, "highest_NQR_line_MHz": 0.447}, "Co1": {"Vzz_1e21_V_per_m2": 1.35, "asymmetry": 0.2, "Vzz_axis": "along c", "isotope": "59Co", "quadrupole_coupling_size_MHz": 13.7, "highest_NQR_line_MHz": 2.93}, "Co2": {"Vzz_1e21_V_per_m2": 2.59, "asymmetry": 0.87, "Vzz_axis": "towards a neighbouring Mo", "isotope": "59Co", "quadrupole_coupling_size_MHz": 26.3, "highest_NQR_line_MHz": 5.18}, "Rh1": {"Vzz_1e21_V_per_m2": 3.37, "asymmetry": 0.53}, "Rh2": {"Vzz_1e21_V_per_m2": 2.91, "asymmetry": 0.92}}}, "structure": {"cell": {"a": 4.268, "b": 5.334, "c": 9.124}, "sites": [["Mo", "2a", 0, 0, 0], ["Mo", "2b", 0.5, 0, 0.3356], ["Co", "2a", 0, 0, 0.4964], ["Co", "4e", 0.5, 0.2444, 0.5787], ["Rh", "2b", 0.5, 0, 0.8317], ["Rh", "4d", 0, 0.2485, 0.7416]], "relaxed_in": "r²SCAN", "starting_structure": "a calculated one from the Open Quantum Materials Database"}, "ground_state": {"method": "r²SCAN", "program": "dft", "energy_above_hull_meV_per_atom": 85, "magnetic_order": "antiferromagnetic"}, "notes_on_the_results": {"notes": ["By Löwdin's projections, Co1's d orbitals hold 7.75 electrons, and dxy + dx²−y² − (dxz + dyz)/2 − dz² is +0.05, with z along the axis of Vzz; Co2's d orbitals hold 7.73 electrons, and dxy + dx²−y² − (dxz + dyz)/2 − dz² is +0.06, with z along the axis of Vzz. These counts move charge from anions to cations, so they compare only between sites with like neighbours, and to about 0.03 electron. A positive imbalance makes Vzz more positive, but uneven p orbitals, which aren't counted, often outweigh it.", "At Mo1, Mo2, Rh1 and Rh2, a coarser mesh of k-points may change the gradient by up to a quarter, or by 0.04 × 10²¹ V/m² where it is small.", "Where the asymmetry is near 1, Vzz's sign and axis say little."]}, "run_times": {"this_property": ["r²SCAN single point with electric field gradients, 2 runs (16 atoms, spin-polarised): 2.3 min (432 k-points) and 3.8 min (880 k-points) on 16 vCPUs (Intel Xeon).", "r²SCAN single point (16 atoms, 432 k-points, spin-polarised): 1.8 min on 16 vCPUs (Intel Xeon).", "Together these used 2.1 vCPU-hours."]}}